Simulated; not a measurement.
{"formula": "CaYbAgSi3", "space_group": "Fmmm", "property": "Bader charges", "method": {"name": "r²SCAN, with Bader's analysis of the density", "program": "our DFT code", "known_error": "In our tests on over 100 crystals, our DFT code's and VASP's mean charges of an element differed by 0.01 e in the median, and by about 0.3 e at most, in perchlorates, where our DFT code's match a calculation with all the electrons."}, "notes": ["Sites are numbered by element in the order of the structure's list, and are given only where an element's atoms differ by 0.05 e or more.", "A Bader charge is not an oxidation state: in a salt it's usually smaller, and in an alloy it also counts how the atoms share the space.", "Our own script averages the atoms' charges, and gives any maximum of the density on a bond between two like atoms of a non-metal or metalloid to those atoms.", "Electrons between the atoms, as in an electride, count as an atom's unless the density has a maximum there.", "The values leave out spin–orbit coupling.", "The remaining notes are on the crystal's structure and ground state.", "r²SCAN binds trivalent Yb too weakly, by about 0.6 eV for each Yb atom beyond its usual error, and divalent YbCl₂ by 0.4, in our tests against measurement. It also puts Yb's filled 4f levels too high, which narrows the gap of a compound of divalent Yb or closes it."], "caution": "The crystal's structure or ground state is in some doubt; see the notes after the results.", "structure": {"cell": {"a": 8.257, "b": 8.386, "c": 14.367}, "sites": [["Ca", "8f", 0.25, 0.25, 0.25], ["Yb", "8h", 0, 0.2554, 0], ["Ag", "8i", 0, 0, 0.1674], ["Si", "8i", 0, 0, 0.3395], ["Si", "16n", 0.2455, 0, 0.4197]], "relaxed_in": "r²SCAN", "starting_structure": "a calculated one from the Open Quantum Materials Database"}, "values": {"mean_charges_e": {"Ca": 1.41, "Yb": 1.43, "Ag": -0.81, "Si": -0.68}, "charges_of_unlike_sites_e": {"Si1": -0.73, "Si2": -0.65}, "mean_basin_volumes_Å3": {"Ca": 13.9, "Yb": 16.7, "Ag": 24.7, "Si": 23.0}}, "ground_state": {"method": "r²SCAN", "program": "our DFT code", "energy_above_hull_meV_per_atom": 0, "magnetic_order": "none"}, "notes_on_the_results": {"notes": ["The remaining notes are on the crystal's structure and ground state.", "Spin–orbit coupling takes the ground state's density of states at the Fermi level from 0.35 to 0.89 per eV per atom. So large a change may come from a sharp peak, and is then unreliable."]}, "run_times": {"this_property": ["Our DFT code, r²SCAN single point with Bader charges (12 atoms, 360 k-points): 17 s on 16 vCPUs (Intel Xeon)."]}}